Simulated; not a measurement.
{"formula": "BiGa2S4", "space_group": "P4/nnc", "property": "refractive index and optical absorption", "method": {"name": "r²SCAN by independent particles, moved to HSE06's gap, without excitons, local fields, phonons or spin–orbit coupling", "program": "dft", "known_error": "In our tests on 54 crystals with direct gaps over 1.2 eV, it missed the refractive index measured below the gap by 3% on average, while Abbe numbers were about a quarter too high, and absorption near the edge was often only half the measured."}, "notes": ["If p, d or f levels of Bi form a band edge, spin–orbit coupling mixes them, which can brighten a weak or forbidden transition, though not one that parity forbids.", "The onsets share the error of HSE06's gap. In our tests on 56 compounds of Tl, Pb or Bi, HSE06 without spin–orbit coupling missed the measured gap by 0.5 eV on average, and was usually too wide.", "Coordinates of k are in the reciprocal axes of the conventional cell.", "The remaining notes are on the crystal's structure and ground state.", "Without spin–orbit coupling, the gap in r²SCAN of a compound of Pb, Bi or Po can be far wider than the real one, as it is in PbTe and Bi₂Te₃.", "With spin–orbit coupling a gap in r²SCAN is usually too narrow, so it needn't be nearer the real one than the gap without."], "caution": "Some of these results are doubtful; see the notes after them.", "structure": {"origin_choice": 2, "cell": {"a": 7.594, "c": 12.115}, "sites": [["Bi", "4e", 0.25, 0.25, 0.1201], ["Ga", "4c", 0.25, 0.75, 0.75], ["Ga", "4d", 0.25, 0.75, 0], ["S", "16k", 0.0891, 0.5903, 0.6252]], "relaxed_in": "r²SCAN", "starting_structure": "a calculated one from the Materials Project"}, "values": {"refractive_index_at_long_wavelengths": 2.58, "electronic_permittivity": 6.65, "refractive_index_at_589_nm": 2.78, "refractive_index_at_589_nm_by_polarisation": {"across c": 2.78, "along c": 2.77}, "birefringence_at_long_wavelengths": 0.016, "birefringence_at_589_nm": 0.009, "abbe_number": 9.9, "onset_of_direct_absorption_at_1_per_μm_eV": 3.44, "onset_above_band_gap_eV": 0.14, "onset_of_direct_absorption_at_10_per_μm_eV": 3.46, "direct_absorption_at_589_nm_per_μm": 0, "efficiency_of_an_ideal_solar_cell_0.5_μm_thick_by_direct_absorption_percent": 1.5}, "ground_state": {"method": "r²SCAN", "program": "dft", "energy_above_hull_meV_per_atom": 0, "magnetic_order": "none"}, "notes_on_the_results": {"notes": ["Every transition is moved up by 0.41 eV, which makes the least direct gap 3.44 eV, as in HSE06. The band gap in HSE06 is 3.30 eV, and without phonons nothing is absorbed between the two.", "The transition across r²SCAN's least direct gap, at a point near k = (0.5, 0.29, 0.1), is weak: its Kane energy 2|p|²/m is 0.80 eV, as a mean over polarisations (0.11 across c and 2.2 along c). That is summed over the 2 transitions within about 0.03 eV of the lowest. The first transition at that point whose mean Kane energy is 1 eV or more lies 0.58 eV higher. But absorption is strong just above that gap, so the transition across the least direct gap doesn't describe the edge.", "The polarisations' onsets lie close together: their spread, from where one reaches 1 per μm to where all do, is 0.01 eV.", "Up to 10 eV, the mean ε₂, smoothed, has peaks of 13 at 4.4 eV and 7.2 at 7.9 eV.", "Spin–orbit coupling, which is left out, narrows the least direct gap by 0.83 eV, and may move the onsets by as much. The Abbe number would be lower, with the edge so near to blue light. A solar cell's efficiency could be far from this one."]}, "run_times": {"this_property": ["HSE06 single point with band energies (28 atoms, 18 k-points, bands at 4 k-points): 2.3 min on 32 vCPUs (Intel Xeon).", "r²SCAN single point with independent-particle optics, 2 runs (28 atoms, 36 k-points): 58 s (1 k-point for the optics, 56 empty bands) and 27 min (127 empty bands) on 4 vCPUs (AMD EPYC).", "Together these used 3.1 vCPU-hours."]}}